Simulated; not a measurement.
{"formula": "Gd2Cu2O2TeS", "space_group": "P4mm", "property": "band gap", "method": {"name": "HSE06, without phonons or spin–orbit coupling, but for the values that name the coupling", "program": "dft", "known_error": "In our tests on 80 compounds of Cu or Ag, HSE06 missed the measured gap by 0.35 eV on average, and was usually too narrow."}, "notes": ["That is with the moments along c, and is only an estimate, since a magnet's band edges may be other states in the two methods.", "The remaining notes are on the crystal's structure and ground state.", "r²SCAN can choose the wrong magnetic order, or give one to a crystal that really has none."], "caution": "The crystal's structure or ground state is in some doubt; see the notes after the results.", "structure": {"cell": {"a": 3.935, "c": 8.887}, "sites": [["Gd", "1a", 0, 0, 0], ["Gd", "1b", 0.5, 0.5, 0.257], ["Cu", "2c", 0.5, 0, 0.6767], ["O", "2c", 0.5, 0, 0.1288], ["Te", "1a", 0, 0, 0.4706], ["S", "1b", 0.5, 0.5, 0.8233]], "relaxed_in": "r²SCAN", "starting_structure": "a calculated one from the Open Quantum Materials Database"}, "values": {"band_gap_eV": 1.92, "gap_type": "direct", "valence_top_at": "Γ", "conduction_bottom_at": "Γ", "least_direct_gap_eV": 1.92, "band_gap_with_spin_orbit_eV": 1.77}, "ground_state": {"method": "r²SCAN", "program": "dft", "energy_above_hull_meV_per_atom": 76, "band_gap_eV": 1.4, "band_gap_with_spin_orbit_eV": 1.25, "magnetic_order": "ferrimagnetic", "kind_of_order_is_decided_in_this_method": false}, "notes_on_the_results": {"notes": ["Both edges belong to the spin of the positive moments.", "The gap with spin–orbit coupling is HSE06's, less the 0.15 eV that the coupling takes from the gap in r²SCAN on this structure.", "The remaining notes are on the crystal's structure and ground state.", "The magnetic order is undecided, since the lowest states are too close to rank with confidence. Its opposed Gd moments are equal, as in an antiferromagnet, and it counts as ferrimagnetic only because no symmetry relates their sites."]}, "run_times": {"this_property": ["HSE06 single point with band energies (8 atoms, 64 k-points, bands at 1 k-point, spin-polarised): 38 s on 16 vCPUs (Intel Xeon)."]}}